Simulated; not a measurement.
{"formula": "Zr2Ag3In3", "space_group": "Pmmm", "property": "orbital make-up of the electronic states", "method": {"name": "r²SCAN, with Löwdin's projections of the states", "program": "our DFT code", "known_error": "In our tests on 61 crystals, our DFT code and VASP agreed within 0.05 eV on a centre and 1 point on a share nine times in ten, but another choice of orbitals often changes a share by 10 to 60% of itself, and typically moves a centre by 0.1 eV, or by 0.3 for an early metal's d and 0.7 for a metal's p."}, "notes": ["Our DFT code projects the states on free atoms' orbitals, made orthogonal by Löwdin's method, and our own script averages over energy, so counts and shares are approximate.", "A shell's centre is the mean energy of the middle 80% of its filled states, over all its element's atoms, and its marks are the means around their 10% and 90% points. Its count includes its share of the bonds, so a formally empty shell has one too.", "Energies are from the Fermi level, and states are counted down to −12 eV, or −17 for Zr 4d, In 5s and In 5p. A shell may have gaps between its marks, so its centre is a mean and needn't be a level. Weight in a distant band can pull a mark far out, and the centre too.", "Densities of states are of both spins, and are converged to about 5%, except beside narrow peaks and in dips. Those at the Fermi level are averaged over about 0.1 eV, so beside a steep edge they take in its tail.", "The rest of the states lies in shells that aren't named, such as most elements' outer s, or in no orbital, as between the atoms. Most metals' empty p shells aren't projected on, so their neighbours' counts and shares take in part of that weight.", "These states are calculated without spin–orbit coupling, which would split In 5p."], "structure": {"cell": {"a": 4.408, "b": 4.481, "c": 8.264}, "sites": [["Zr", "2q", 0, 0, 0.2505], ["Ag", "1e", 0, 0.5, 0], ["Ag", "2t", 0.5, 0.5, 0.2413], ["In", "1b", 0.5, 0, 0], ["In", "1d", 0.5, 0, 0.5], ["In", "1g", 0, 0.5, 0.5]], "relaxed_in": "r²SCAN", "starting_structure": "a calculated one from the Alexandria database"}, "values": {"filled_shells": {"Zr 4d": {"electrons_per_atom": 3.2, "centre_eV": -1.56, "lower_mark_eV": -5.4, "upper_mark_eV": -0.2}, "Ag 4d": {"electrons_per_atom": 9.8, "centre_eV": -4.76, "lower_mark_eV": -5.5, "upper_mark_eV": -3.7}, "In 5s": {"electrons_per_atom": 1.2, "centre_eV": -5.63, "lower_mark_eV": -8.0, "upper_mark_eV": -1.9}, "In 5p": {"electrons_per_atom": 2.3, "centre_eV": -2.73, "lower_mark_eV": -6.3, "upper_mark_eV": -0.5}}, "states_at_the_fermi_level_per_eV_per_atom": 0.58, "mean_states_per_eV_per_atom_in_ranges_from_the_fermi_level": {"−1.5 to 0 eV": 0.67, "−0.3 to 0 eV": 0.68, "0 to 0.3 eV": 0.5, "0 to 1.5 eV": 0.36}, "shares_at_the_fermi_level_percent": {"Zr 4d": 63, "In 5p": 21, "Ag 4d": 6, "In 5s": 1, "the rest": 9}, "states_at_the_fermi_level_per_eV_per_atom_of_its_element": {"Zr 4d": 1.47, "Ag 4d": 0.086, "In 5s": 0.022, "In 5p": 0.32}}, "ground_state": {"method": "r²SCAN", "program": "our DFT code", "energy_above_hull_meV_per_atom": 70, "magnetic_order": "none"}, "notes_on_the_results": {"notes": ["Within 1.5 eV of the Fermi level the density of states, per eV and atom and averaged over about 0.1 eV, is highest (0.89) at −0.35 eV. It stays above half of that from −2.08 to +0.23 eV, which reaches beyond those 1.5 eV. Within 1.5 eV of the Fermi level it is lowest (0.25) at +1.40 eV."]}, "run_times": {"this_property": ["Our DFT code, r²SCAN single point with density of states (8 atoms, 320 k-points, 1,800-point k-mesh for the density of states): 26 s on 16 vCPUs (AMD EPYC)."]}}